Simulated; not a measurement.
{"title": "On GaF₃(01-12) at its sixfold site, one Ga atom takes 3 OCH₃ in exchange for the surface's halide", "sort": "ligand exchange", "process": "A model of a step in thermal atomic layer etching. Materials and reagents are varied systematically, so this pair needn't be a known or workable etch.", "surface": "GaF₃(01-12) at its sixfold site. The reacting atom is one of the top Ga atoms, chosen for its bonds to F. It starts with 6 F as neighbours, of which 1 F is terminal.", "notation": "Each energy is that of its equation's right side less the left, so it's negative where energy is released. What isn't in square brackets is a gas.", "series": [{"series": "On fluorides and fluorinated surfaces, a metal atom takes 3 OCH₃ in exchange for the surface's halide", "what_changes": "the surface", "here": "GaF₃(01-12) at its sixfold site"}, {"series": "On surfaces of GaF₃, a metal atom takes 3 OCH₃ in exchange for the surface's halide", "what_changes": "the face or the site", "here": "GaF₃(01-12) at its sixfold site"}, {"series": "On GaF₃(01-12) at its sixfold site, one Ga atom takes 3 of an anionic ligand in exchange for the surface's halide", "what_changes": "the ligand", "here": "OCH₃"}, {"series": "On GaF₃(01-12) at its sixfold site, one Ga atom takes one OCH₃ after another", "what_changes": "their number", "here": 3}, {"series": "On fluorides and fluorinated surfaces, a metal atom takes as many OCH₃ as its valence", "what_changes": "the surface", "here": "GaF₃(01-12) at its sixfold site"}], "method": {"slab": "The slab was cut from the crystal, at r²SCAN+rVV10's lattice, as a stoichiometric and nonpolar one whose ending the learned potential PET-MAD chose. Both its sides were relaxed in r²SCAN+rVV10 before its lowest atoms were held. For this record DFT relaxed all but the 56 held atoms of the slab's 192 (Ga₄₈F₁₄₄), in a periodic cell of 14.21 by 14.21 Å at 86° (2.01 nm²) that is 30 Å high.", "dft": "Plane-wave PAW DFT in our DFT code, with a cutoff of 570 eV (around which the plane waves fade out), the Γ point alone, Gaussian smearing of 0.02 eV and a dipole correction. Each gas is one molecule in a box, at the same cutoff. Structures were converged on r²SCAN+rVV10's own forces, to 0.03 eV/Å unless a doubt says otherwise, by our optimiser, in which a learned potential only chooses the next point. Each energy is then a single point with a search for lower electronic states, magnetic ones included. The values in HSE06-D3(BJ), rev-vdW-DF2, RPBE and ωB97M-V are such single points on r²SCAN+rVV10's structures, and not those methods' own minima or saddles. RPBE has no dispersion term, so can put a state that dispersion binds, as it does a large adsorbed molecule, far too high.", "search": "Each changed surface was searched with the potential PET-MAD-S 1.6, learned from r²SCAN without spin, with D3(BJ) added, in 432 to 816 relaxations from random starts, short hot dynamics, ligands placed anew and hops of anions. Only forms in which every ligand is whole and bonded to the reacting atom, and no other metal atom has moved by over 1.6 Å, were counted. Those counts include a deeper search, from new starts and with more moves of anions, for the surface with 2 OCH₃ on its Ga atom and 2 F fewer, the surface with 3 OCH₃ on its Ga atom and 3 F fewer and the surface without its Ga atom and 3 F. The vacancy was also searched without the limit on moves. Molecules' shapes and spins were searched with the learned potential OrbMol-v2. DFT relaxed the lowest one or few of each, and its own lowest is given. A lower form may exist.", "crystal": "The bulk crystal is GaF₃ in the space group R-3c, relaxed in r²SCAN+rVV10, with a 5×5×5 mesh of k-points."}, "known_errors": ["This sort missed our check against the temperatures at which chlorosilanes and TiCl₄ begin to etch fluoride powders, which tests only an order. Over 17 cases, the energy of an atom's whole removal from one flat face in r²SCAN+rVV10 put 28 of 38 like pairs (74%) in the measured order, where the mark was 75% and chance gives 50%. Those cases rest on seven slabs, and no other ligand or sort of surface was tested.", "A search with twice the effort and another seed led DFT to a form of one of the changed surfaces over 0.1 eV lower in 11 of 46 repeated cases (by up to 1.33 eV). Those repeats were made without any deeper search. On halides, slabs with 1.5 to 2.1 times the atoms changed 12 cases' energies by 0.076 eV on average (2.1% of their mean size), and by at most 0.22. VASP, on the same structures and where it found the same total moments, changed 26 cases' energies by 0.035 eV on average (1.3% of their mean size), and by at most 0.18. A finer k-mesh changed 24 cases' energies by 0.007 eV on average (0.2% of their mean size), and by at most 0.08.", "With two or more ligands on the atom, one search alone can miss a far lower form. ", "Molecules and crystals passed our check of the changes between like cases, against measured or tabulated enthalpies, which include the vibrations that these energies lack. r²SCAN+rVV10's mean errors, with their shares of the enthalpies' mean size, were 0.17 eV (5%) for 19 sublimations of halides, 0.10 eV (9%) for 13 gaseous dimers and adducts, 0.31 eV (33%) for 9 gas reactions that each exchange two to four F for Cl (half of it from InF₃ alone) and 0.33 eV (35%) for 4 reactions that form gaseous acetylacetonates. In the first two groups its values mostly lie above the enthalpies. On r²SCAN+rVV10's structures the four shares were 4, 8, 50 and 52% in HSE06-D3(BJ); 11, 10, 39 and 46% in rev-vdW-DF2; 43, 42, 41 and 53% in RPBE; 4, 5, 35 and 24% in ωB97M-V.", "Energies are electronic ones, extrapolated to no smearing, with no zero-point, thermal or entropy terms and no spin–orbit coupling. They hold for this slab and coverage, and the slab's size wasn't varied for this case.", "These are differences between minima. No barrier was calculated, nor any decomposition of the ligands, and each gas is the one written molecule, though some would condense or form larger ones."], "values": [{"quantity": "energy to take up the last ligand from its acid", "definition": "[the surface with 2 OCH₃ on its Ga atom and 2 F fewer] + CH₃OH → [the surface with 3 OCH₃ on its Ga atom and 3 F fewer] + HF", "eV": {"r²SCAN+rVV10": 0.36, "HSE06-D3(BJ)": 0.42, "rev-vdW-DF2": 0.34, "RPBE": 0.83, "ωB97M-V": 0.32}, "agreement": "The 4 methods with dispersion agree on the sign, and span 0.10 eV, or 28% of r²SCAN+rVV10's value. RPBE, without dispersion, has the same sign as r²SCAN+rVV10."}, {"quantity": "energy for the atom to leave with its ligands", "definition": "[the surface with 3 OCH₃ on its Ga atom and 3 F fewer] → [the surface without its Ga atom and 3 F] + Ga(OCH₃)₃", "eV": {"r²SCAN+rVV10": 5.37, "HSE06-D3(BJ)": 4.74, "rev-vdW-DF2": 4.34, "RPBE": 1.77, "ωB97M-V": 5.23}, "agreement": "The 4 methods with dispersion agree on the sign, and span 1.03 eV, or 19% of r²SCAN+rVV10's value. RPBE, without dispersion, has the same sign as r²SCAN+rVV10."}, {"quantity": "energy for the atom to leave as its plain halide", "definition": "[the starting surface] → [the surface without its Ga atom and 3 F] + GaF₃", "eV": {"r²SCAN+rVV10": 4.67, "HSE06-D3(BJ)": 4.11, "rev-vdW-DF2": 3.62, "RPBE": 2.06, "ωB97M-V": 4.39}, "agreement": "The 4 methods with dispersion agree on the sign, and span 1.05 eV, or 22% of r²SCAN+rVV10's value. RPBE, without dispersion, has the same sign as r²SCAN+rVV10."}, {"quantity": "energy of the whole removal from this site", "definition": "[the starting surface] + 3 CH₃OH → [the surface without its Ga atom and 3 F] + Ga(OCH₃)₃ + 3 HF", "eV": {"r²SCAN+rVV10": 5.48, "HSE06-D3(BJ)": 4.88, "rev-vdW-DF2": 4.36, "RPBE": 3.04, "ωB97M-V": 5.18}, "agreement": "The 4 methods with dispersion agree on the sign, and span 1.12 eV, or 20% of r²SCAN+rVV10's value. RPBE, without dispersion, has the same sign as r²SCAN+rVV10."}, {"quantity": "energy of the vacancy's healing", "definition": "[the surface without its Ga atom and 3 F] → [the surface without its Ga atom and 3 F, with its other metal atoms free to change sites]", "eV": {"r²SCAN+rVV10": -0.97, "HSE06-D3(BJ)": -0.92, "rev-vdW-DF2": -0.96, "RPBE": -1.15, "ωB97M-V": -0.94}, "agreement": "The 4 methods with dispersion agree on the sign, and span 0.05 eV, or 5% of r²SCAN+rVV10's value. RPBE, without dispersion, has the same sign as r²SCAN+rVV10."}, {"quantity": "energy of the whole removal from the bulk crystal", "definition": "[one Ga atom's share of the bulk crystal] + 3 CH₃OH → Ga(OCH₃)₃ + 3 HF", "eV": {"r²SCAN+rVV10": 3.74, "HSE06-D3(BJ)": 3.31, "rev-vdW-DF2": 2.95, "RPBE": 2.12, "ωB97M-V": 3.55}, "agreement": "The 4 methods with dispersion agree on the sign, and span 0.79 eV, or 21% of r²SCAN+rVV10's value. RPBE, without dispersion, has the same sign as r²SCAN+rVV10."}, {"quantity": "dimerisation energy of the product", "definition": "2 Ga(OCH₃)₃ → (Ga(OCH₃)₃)₂", "eV": {"r²SCAN+rVV10": -2.2, "HSE06-D3(BJ)": -2.07, "rev-vdW-DF2": -1.85, "RPBE": -1.21, "ωB97M-V": -2.17}, "agreement": "The 4 methods with dispersion agree on the sign, and span 0.35 eV, or 16% of r²SCAN+rVV10's value. RPBE, without dispersion, has the same sign as r²SCAN+rVV10."}, {"quantity": "energy to take up the last ligand from another reagent", "definition": "[the surface with 2 OCH₃ on its Ga atom and 2 F fewer] + Si(CH₃)₃(OCH₃) → [the surface with 3 OCH₃ on its Ga atom and 3 F fewer] + SiF(CH₃)₃", "eV": {"r²SCAN+rVV10": -0.19, "HSE06-D3(BJ)": -0.09, "rev-vdW-DF2": -0.16, "RPBE": 0.21, "ωB97M-V": -0.2}, "agreement": "The 4 methods with dispersion agree on the sign, and span 0.11 eV, or 58% of r²SCAN+rVV10's value. RPBE, without dispersion, has the opposite sign to r²SCAN+rVV10."}, {"quantity": "energy of the whole removal from this site by that reagent", "definition": "[the starting surface] + 3 Si(CH₃)₃(OCH₃) → [the surface without its Ga atom and 3 F] + Ga(OCH₃)₃ + 3 SiF(CH₃)₃", "eV": {"r²SCAN+rVV10": 3.84, "HSE06-D3(BJ)": 3.36, "rev-vdW-DF2": 2.85, "RPBE": 1.19, "ωB97M-V": 3.63}, "agreement": "The 4 methods with dispersion agree on the sign, and span 0.99 eV, or 26% of r²SCAN+rVV10's value. RPBE, without dispersion, has the same sign as r²SCAN+rVV10."}], "notes": ["In the search for the surface with 2 OCH₃ on its Ga atom and 2 F fewer, the learned potential met a form 0.19 eV below its own lowest, in which a ligand broke up or bonded to another atom than a metal's, and which DFT didn't calculate. That form was passed over, so the state may be metastable.", "In the search for the surface with 3 OCH₃ on its Ga atom and 3 F fewer, the learned potential met a form 0.51 eV below its own lowest, in which a ligand was no longer bonded to the reacting atom, and which DFT didn't calculate. That form was passed over, so the state may be metastable.", "The energies of leaving and removal are to the vacancy at the atom's own site. Adding the energy of healing gives them once its neighbours have moved."], "states": {"about": "All of these are r²SCAN+rVV10's, unless a key names another method. An atom's number is its place in the cell, and a bonded neighbour is any atom within about 1.3 times the sum of the covalent radii. A slab's gap and edges are those of the whole thin slab at its k-points, surface states and underside included, so they aren't the material's own. Where a molecule has no bound empty level, its LUMO is a state of its box. The dipole is the whole cell's, and is positive where its positive end is on top. Numbers differ from state to state. Positions are those of the reacting atom, its ligands and their bonded neighbours, or of the atoms around a vacancy, with the vacuum along +z.", "each": [{"state": "the starting surface", "formula": "Ga₄₈F₁₄₄", "bonded_neighbours_Å": {"Ga46": "F182 1.74, F141 1.92, F149 1.94, F171 1.94, F168 1.96, F128 1.96"}, "bonds_that_tie_it_to_the_surface_Å": {"Ga46": [1.92, 1.94, 1.94, 1.96, 1.96]}, "bader_charges_e": {"Ga46": 2.22}, "gap_eV": {"r²SCAN+rVV10": 4.49, "HSE06-D3(BJ)": 6.03}, "band_edges_from_the_vacuum_eV": {"r²SCAN+rVV10": {"highest_filled": -10.25, "lowest_empty": -5.76}, "HSE06-D3(BJ)": {"highest_filled": -11.43, "lowest_empty": -5.4}}, "dipole_e_Å": 0.0, "positions_Å": "Ga46 4.77 7.76 15.10; F128 5.06 7.21 13.24; F141 6.63 7.32 15.37; F149 4.32 5.91 15.44; F168 5.35 9.52 14.47; F171 2.97 8.10 14.45; F182 4.41 8.32 16.70"}, {"state": "the surface with 2 OCH₃ on its Ga atom and 2 F fewer", "formula": "Ga₄₈C₂H₆O₂F₁₄₂", "other_starts_relaxed_by_dft_lie_higher_by_eV": [0.0, 0.2, 0.41], "bonded_neighbours_Å": {"Ga46": "F180 1.77, F128 1.98, F169 2.00, F166 2.02, O196 1.95, O191 1.97"}, "bonds_that_tie_it_to_the_surface_Å": {"Ga46": [1.98, 2.0, 2.02]}, "ligands'_bonds_to_metal_atoms_Å": ["OCH₃: O191–Ga34 1.85, O191–Ga46 1.97", "OCH₃: O196–Ga31 1.85, O196–Ga46 1.95"], "rise_from_its_starting_place_Å": 0.11, "bader_charges_e": {"Ga46": 2.16, "O191": -1.2, "O196": -1.19, "sum over the ligands": -1.18}, "gap_eV": {"r²SCAN+rVV10": 3.7, "HSE06-D3(BJ)": 5.0}, "dipole_e_Å": 0.65}, {"state": "the surface with 3 OCH₃ on its Ga atom and 3 F fewer", "formula": "Ga₄₈C₃H₉O₃F₁₄₁", "other_starts_relaxed_by_dft_lie_higher_by_eV": [0.09, 0.1, 0.28], "bonded_neighbours_Å": {"Ga46": "F166 1.91, F128 1.98, F169 1.99, O190 1.93, O200 2.01, O195 2.02"}, "bonds_that_tie_it_to_the_surface_Å": {"Ga46": [1.91, 1.98, 1.99]}, "ligands'_bonds_to_metal_atoms_Å": ["OCH₃: O190–Ga31 1.86, O190–Ga46 1.93", "OCH₃: O195–Ga34 1.92, O195–Ga46 2.02", "OCH₃: O200–Ga42 2.00, O200–Ga46 2.01"], "rise_from_its_starting_place_Å": -0.06, "bader_charges_e": {"Ga46": 2.12, "O190": -1.19, "O195": -1.19, "O200": -1.2, "sum over the ligands": -1.8}, "gap_eV": {"r²SCAN+rVV10": 3.72, "HSE06-D3(BJ)": 5.01}, "band_edges_from_the_vacuum_eV": {"r²SCAN+rVV10": {"highest_filled": -8.48, "lowest_empty": -4.76}, "HSE06-D3(BJ)": {"highest_filled": -9.39, "lowest_empty": -4.38}}, "dipole_e_Å": 1.17, "positions_Å": "Ga31 8.33 7.78 14.66; Ga34 4.50 4.37 14.77; Ga42 5.00 10.99 14.84; Ga46 4.98 7.88 15.04; F128 5.00 7.05 13.25; F166 5.40 9.35 13.90; F169 3.02 8.14 14.82; O190 6.76 7.39 15.59; C191 7.00 7.43 17.03; H192 7.96 6.97 17.24; H193 6.97 8.46 17.38; H194 6.24 6.82 17.52; O195 4.43 6.05 15.69; C196 3.70 6.07 16.94; H197 4.03 5.25 17.58; H198 3.92 7.01 17.46; H199 2.63 5.98 16.79; O200 5.05 9.52 16.19; C201 4.40 9.73 17.46; H202 3.33 9.56 17.39; H203 4.84 9.06 18.20; H204 4.57 10.75 17.79"}, {"state": "CH₃OH", "formula": "CH₄O", "bonded_neighbours_Å": {"H1": "O2 0.96"}, "bader_charges_e": {"H1": 0.56, "O2": -1.11}}, {"state": "HF", "formula": "HF", "bonded_neighbours_Å": {"H1": "F2 0.92"}, "bader_charges_e": {"H1": 0.72, "F2": -0.72}}, {"state": "the surface without its Ga atom and 3 F", "formula": "Ga₄₇F₁₄₁", "other_starts_relaxed_by_dft_lie_higher_by_eV": [0.04, 0.28, 0.29, 0.38], "bonded_neighbours_Å": {"F178": "Ga34 1.86, Ga44 2.02", "F165": "Ga42 1.74", "F140": "Ga31 1.74", "F127": "Ga25 1.88, Ga34 1.93", "Ga34": "F147 1.80, F148 1.85, F178 1.86, F127 1.93, F170 1.94", "Ga44": "F168 1.84, F95 1.85, F171 1.87, F169 1.95, F178 2.02, F179 2.05", "Ga35": "F177 1.73, F162 1.84, F142 1.87, F149 1.89, F143 1.94"}, "gap_eV": {"r²SCAN+rVV10": 4.25, "HSE06-D3(BJ)": 5.78}, "dipole_e_Å": 0.52, "positions_Å": "Ga34 4.30 5.63 14.39; Ga35 4.36 0.48 15.04; Ga44 1.24 7.34 14.86; F127 5.02 6.93 13.16; F140 6.70 7.30 15.70; F165 5.46 9.54 14.65; F178 3.23 7.01 15.01"}, {"state": "Ga(OCH₃)₃", "formula": "GaC₃H₉O₃", "other_starts_relaxed_by_dft_lie_higher_by_eV": [0.08], "bonded_neighbours_Å": {"Ga1": "O2 1.76, O12 1.76, O7 1.76"}, "bader_charges_e": {"Ga1": 1.86, "O2": -1.18, "O7": -1.18, "O12": -1.18}, "homo_lumo_gap_eV": {"r²SCAN+rVV10": 5.12, "HSE06-D3(BJ)": 6.21}, "positions_Å": "Ga1 8.48 8.50 9.61; O2 8.95 7.18 8.54; C3 9.52 7.47 7.26; H4 8.90 7.03 6.48; H5 9.62 8.54 7.07; H6 10.51 7.01 7.21; O7 8.72 10.17 9.11; C8 8.36 11.24 9.98; H9 7.83 10.90 10.88; H10 9.26 11.78 10.29; H11 7.71 11.93 9.44; O12 7.77 8.15 11.18; C13 7.57 6.80 11.59; H14 6.50 6.62 11.73; H15 7.95 6.07 10.86; H16 8.08 6.63 12.54"}, {"state": "GaF₃", "formula": "GaF₃", "bonded_neighbours_Å": {"Ga1": "F4 1.72, F2 1.72, F3 1.72"}, "bader_charges_e": {"Ga1": 2.07, "F4": -0.69}}, {"state": "the surface without its Ga atom and 3 F, with its other metal atoms free to change sites", "formula": "Ga₄₇F₁₄₁", "other_starts_relaxed_by_dft_lie_higher_by_eV": [0.09, 0.1, 0.11, 0.23], "bonded_neighbours_Å": {"F168": "Ga31 1.72", "Ga31": "F168 1.72, F139 1.84, F138 1.90, F165 1.91, F127 2.01", "F165": "Ga42 1.85, Ga31 1.91", "F127": "Ga25 1.86, Ga31 2.01", "Ga34": "F140 1.72, F149 1.84, F147 1.87, F146 1.92, F171 1.93", "Ga36": "F177 1.76, F146 1.85, F89 1.87, F101 1.88, F104 1.91", "Ga44": "F95 1.85, F170 1.86, F169 1.89, F172 1.95, F97 1.98, F96 1.99", "Ga15": "F174 1.71, F179 1.89, F137 1.90, F99 1.91, F95 1.92"}, "gap_eV": {"r²SCAN+rVV10": 4.44, "HSE06-D3(BJ)": 5.98}, "dipole_e_Å": 0.3}, {"state": "(Ga(OCH₃)₃)₂", "formula": "Ga₂C₆H₁₈O₆", "other_starts_relaxed_by_dft_lie_higher_by_eV": [0.11], "bonded_neighbours_Å": {"Ga1": "O12 1.77, O2 1.78, O7 1.91, O18 1.93", "Ga17": "O28 1.77, O23 1.78, O18 1.91, O7 1.93"}, "bader_charges_e": {"Ga1": 1.94, "Ga17": 1.94, "O28": -1.2}}, {"state": "Si(CH₃)₃(OCH₃)", "formula": "SiC₄H₁₂O", "bonded_neighbours_Å": {"Si1": "O14 1.65, C6 1.86, C10 1.87, C2 1.87"}, "bader_charges_e": {"Si1": 3.05, "C10": -0.73, "O14": -1.42}}, {"state": "SiF(CH₃)₃", "formula": "SiC₃H₉F", "bonded_neighbours_Å": {"Si1": "F2 1.61, C11 1.86, C3 1.86, C7 1.86"}, "bader_charges_e": {"Si1": 3.06, "F2": -0.88, "C11": -0.75}}]}, "run_times": ["r²SCAN+rVV10 relaxation in our DFT code, with the learned potential PET-MAD choosing the steps, 19 runs (188 to 204 atoms): 59 to 524 s each on 16 vCPUs (AMD EPYC, Intel Xeon).", "r²SCAN+rVV10 single point in our DFT code, with a search for lower electronic states, 19 runs (188 to 204 atoms): 106 to 486 s each on 16 vCPUs (AMD EPYC, AMD EPYC 9755, Intel Xeon, Intel Xeon 6975P-C).", "search for low forms with the learned potential PET-MAD and D3(BJ), 10 runs (188 to 204 atoms): 1,902 to 7,523 s each on 16 vCPUs (AMD EPYC, Intel Xeon).", "rev-vdW-DF2 single point in our DFT code, with a search for lower electronic states, 5 runs (188 to 204 atoms): 71 to 202 s each on 16 vCPUs (AMD EPYC, Intel Xeon, Intel Xeon 6975P-C).", "RPBE single point in our DFT code, with a search for lower electronic states, 5 runs (188 to 204 atoms): 50 to 232 s each on 16 vCPUs (AMD EPYC, AMD EPYC 9755, Intel Xeon, Intel Xeon 6975P-C).", "HSE06-D3(BJ) single point in our DFT code, with a search for lower electronic states (192 atoms): 21 s on one H200.", "ωB97M-V single point in our DFT code, with a search for lower electronic states (192 atoms): 58 s on one H200.", "HSE06-D3(BJ) single point in our DFT code, with a search for lower electronic states, 2 runs (200 to 204 atoms): 24 to 26 s each on one H100.", "ωB97M-V single point in our DFT code, with a search for lower electronic states, 4 runs (188 to 204 atoms): 56 to 74 s each on one H100.", "search for a molecule's low forms with the learned potential OrbMol-v2, 7 runs (2 to 31 atoms): 9 to 297 s each on 8 vCPUs (AMD EPYC, Intel Xeon).", "r²SCAN+rVV10 relaxation of a molecule in our DFT code, with the learned potential OrbMol-v2 choosing the steps, 9 runs (2 to 32 atoms): 12 to 183 s each on 16 vCPUs (AMD EPYC, Intel Xeon).", "r²SCAN+rVV10 single point of a molecule in our DFT code, with a search for lower electronic states, 6 runs (2 to 18 atoms): 29 to 57 s each on 8 vCPUs (AMD EPYC).", "rev-vdW-DF2 single point of a molecule in our DFT code, with a search for lower electronic states, 5 runs (2 to 18 atoms): 18 to 36 s each on 8 vCPUs (AMD EPYC).", "RPBE single point of a molecule in our DFT code, with a search for lower electronic states, 5 runs (2 to 18 atoms): 9 to 18 s each on 8 vCPUs (AMD EPYC).", "HSE06-D3(BJ) single point of a molecule in our DFT code, with a search for lower electronic states, 4 runs (2 to 14 atoms): 19 to 38 s each on 8 vCPUs (AMD EPYC).", "ωB97M-V single point of a molecule in our DFT code, with a search for lower electronic states, 3 runs (2 to 6 atoms): 61 to 80 s each on 8 vCPUs (AMD EPYC).", "HSE06-D3(BJ) single point in our DFT code, with a search for lower electronic states, 2 runs (188 atoms): 686 to 738 s each on 16 vCPUs (AMD EPYC, Intel Xeon).", "a run of our DFT code that needed more memory, 2 runs (188 atoms): 745 to 1,726 s each on 16 vCPUs (Intel Xeon).", "r²SCAN+rVV10 single point of a molecule in our DFT code, with a search for lower electronic states, 3 runs (16 to 32 atoms): 43 to 111 s each on 16 vCPUs (AMD EPYC, Intel Xeon).", "rev-vdW-DF2 single point of a molecule in our DFT code, with a search for lower electronic states, 2 runs (16 to 32 atoms): 30 to 42 s each on 16 vCPUs (AMD EPYC, Intel Xeon).", "RPBE single point of a molecule in our DFT code, with a search for lower electronic states, 2 runs (16 to 32 atoms): 14 to 22 s each on 16 vCPUs (AMD EPYC).", "HSE06-D3(BJ) single point of a molecule in our DFT code, with a search for lower electronic states, 3 runs (16 to 32 atoms): 10 to 14 s each on one H200.", "ωB97M-V single point of a molecule in our DFT code, with a search for lower electronic states, 4 runs (14 to 32 atoms): 18 to 22 s each on one H200.", "a run of our DFT code that needed more memory (14 atoms): 55 s on 8 vCPUs (AMD EPYC).", "r²SCAN+rVV10 single point of the bulk crystal in our DFT code, with a search for lower electronic states (8 atoms): 5 s on 16 vCPUs (AMD EPYC).", "rev-vdW-DF2 single point of the bulk crystal in our DFT code, with a search for lower electronic states (8 atoms): 5 s on 16 vCPUs (AMD EPYC).", "RPBE single point of the bulk crystal in our DFT code, with a search for lower electronic states (8 atoms): 4 s on 16 vCPUs (AMD EPYC).", "HSE06-D3(BJ) single point of the bulk crystal in our DFT code, with a search for lower electronic states (8 atoms): 56 s on 16 vCPUs (AMD EPYC).", "ωB97M-V single point of the bulk crystal in our DFT code, with a search for lower electronic states (8 atoms): 18 s on one H200."]}